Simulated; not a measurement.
{"formula": "GaF3", "space_group": "R-3c", "property": "the gap in a hybrid whose share of exact exchange follows the crystal's screening", "method": {"name": "a dielectric-dependent hybrid, starting from the crystal as relaxed in r²SCAN", "program": "dft", "run_in": "DD-r²SCANH with spin–orbit coupling", "in_general": "DD-r²SCANH is r²SCAN with a share 1/ε∞ of exact exchange at every range. Elements beyond Ni bring spin–orbit coupling, except beside some lanthanides. Zero-point motion, narrowing wide gaps by up to 1 eV, is omitted. Allowing for both, over 39 solids (Riemelmoser et al., 2026, Nat. Commun. 17, 8323) its mean error was 0.1 eV for gaps under 4.5 eV and 0.4 above. HSE06 rivals it only below 2 eV. The DFT code gives the permittivity and the levels, and our own scripts find the band edges among them.", "caveats": ["This hybrid has no fitted number, but its authors chose r²SCAN as its base by agreement with measured band gaps, and this crystal may have been among those compared."]}, "notes": ["The DFT code calculated the crystal as relaxed in r²SCAN, with no atom moved, in the dielectric-dependent hybrid DD-r²SCANH, which here is r²SCAN with 44.9% exact exchange at every range."], "values": {"band_gap_by_DD-r²SCANH_in_eV": 11.51, "excess_of_the_least_direct_gap_over_the_band_gap_by_DD-r²SCANH_in_eV": 0.03, "electronic_permittivity_by_r²SCAN": 2.23}, "structure": {"cell": {"a": 4.937, "c": 13.103}, "sites": [["Ga", "6b", 0, 0, 0], ["F", "18e", 0.3807, 0, 0.25]], "relaxed_in": "r²SCAN", "starting_structure": "a measured one from the Crystallography Open Database"}, "notes_on_the_results": {"notes": ["That share is the inverse of the electronic permittivity, which by perturbation theory in r²SCAN is 2.23, the mean of the principal values 2.22, 2.22 and 2.24.", "Band gap in DD-r²SCANH, with spin–orbit coupling: 11.51 eV, indirect, from the zone-boundary point k = (0, 0.5, 1) to Γ. The least direct gap is 11.54 eV, at Γ. Without the coupling the band gap is the same. Here k is in the reciprocal axes of the conventional cell.", "DD-r²SCANH tends to overestimate gaps over 10 eV. In four solids to which it gives 13 to 23 eV, it lies 0.2 to 1.7 eV above the measured gaps, or 0.2 to 1.5 with zero-point motion allowed for (Riemelmoser et al., 2026, Nat. Commun. 17, 8323)."]}, "run_times": {"this_calculation": ["r²SCAN DFPT permittivity and Born charges with their ground state (8 atoms, 100 k-points): 33 s on 4 vCPUs (AMD EPYC).", "r²SCAN-based global hybrid single point with band energies (8 atoms, 4×4×4 k-mesh, bands at 2 k-points): 24 s on 16 vCPUs (AMD EPYC).", "r²SCAN+SOC single point with band energies (8 atoms, 4×4×4 k-mesh, with a search for the band edges over many further k-points): 34 s on 16 vCPUs (Intel Xeon).", "r²SCAN-based global hybrid+SOC single point with band energies (8 atoms, 4×4×4 k-mesh, bands at 1 k-point): 51 s on 16 vCPUs (AMD EPYC).", "Together these used 31 vCPU-minutes."]}}